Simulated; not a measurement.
{"formula": "LiAlSi2O6", "space_group": "C2/c", "property": "relaxed structure and ground state", "method": {"name": "optB88-vdW", "program": "VASP 6.6.1", "in_general": "The crystal is relaxed with density functional theory in VASP, a plane-wave PAW code, using optB88-vdW, a nonlocal van der Waals functional, with spin. DFT starts from a learned potential's guess (PET-MAD or PET-OMat) where that lies near the starting structure, and from the starting structure too where the guess goes far. A few collinear magnetic orders are tried wherever a moment survives, and the relaxation keeps the starting symmetry unless such an order lowers it. All this is at 0 K, for perfectly ordered crystals, without zero-point energy, spin–orbit coupling or a Hubbard U. VASP gives the energies, forces and stresses, and our own optimiser moves the atoms and the cell, with the stress corrected for the finite cutoff."}, "structure": {"cell": {"a": 9.566, "b": 8.422, "c": 5.255, "beta": 110.47}, "sites": [["Li", "4e", 0, 0.2271, 0.25], ["Al", "4e", 0, 0.5932, 0.25], ["Si", "8f", 0.2064, 0.0939, 0.741], ["O", "8f", 0.109, 0.4164, 0.1421], ["O", "8f", 0.1353, 0.2681, 0.7001], ["O", "8f", 0.1435, 0.0177, 0.4335]], "relaxed_in": "optB88-vdW", "starting_structure": "a measured one from the Crystallography Open Database", "before_relaxation": {"space_group": "C2/c", "cell": {"a": 9.462, "b": 8.392, "c": 5.221, "beta": 110.18}, "sites": [["Li", "4e", 0, 0.2253, 0.25], ["Al", "4e", 0, 0.5933, 0.25], ["Si", "8f", 0.2059, 0.0935, 0.7441], ["O", "8f", 0.1097, 0.4177, 0.1406], ["O", "8f", 0.1353, 0.2671, 0.6995], ["O", "8f", 0.1434, 0.0133, 0.4417]]}}, "values": {"volume_Å3_per_atom": 9.92, "density_g_per_cm3": 3.12, "formation_energy_eV_per_atom": -3.005, "band_gap_eV": 5.59, "least_direct_gap_eV": 5.7, "magnetic_order": "none"}, "measured": ["Measured at 293 K: a = 9.462 Å, b = 8.392 Å, c = 5.221 Å and β = 110.18° (Acta Crystallographica B, 1999; COD 2003129). The relaxed volume is 1.9% larger. In the measured cell, the relaxed fractional coordinates put every atom within 0.06 Å of its measured place."], "notes_on_the_results": {"notes": ["Relaxed LiAlSi₂O₆: space group C2/c, 20 atoms in the primitive cell, 9.92 Å³ per atom, 3.12 g/cm³", "Neighbours: Li has 6 O (2 at 2.09, 2 at 2.24 and 2 at 2.29 Å). Al has 6 O (2 at 1.83, 2 at 1.96 and 2 at 2.01 Å) [AlO₆ octahedron, angles 79 to 101°]. Si has 4 O (1 at 1.60, 2 at 1.64 and 1 at 1.66 Å) [SiO₄ tetrahedron, angles 103 to 116°]. O1 has 1 Si at 1.66 Å, 2 Al at 1.96 and 2.01 Å and 1 Li at 2.09 Å. O2 has 1 Si at 1.60 Å, 1 Al at 1.83 Å (Si–O–Al 149°) and 1 Li at 2.29 Å. O3 has 2 Si at 1.64 Å (138° apart) and 1 Li at 2.24 Å. The shortest Li–Si distance is 2.87 Å, Li–Al 3.03 Å, Al–Al 3.06 Å, Si–Si 3.07 Å and Al–Si 3.13 Å.", "Formation energy: −3.005 eV per atom, from bcc Li (space group Im-3m), fcc Al (space group Fm-3m), Si (space group Fd-3m) and O₂ molecules.", "Magnetism: no moments survive from a start with parallel spins.", "Band gap (optB88-vdW): 5.59 eV, indirect, from the zone-boundary point k = (1, 0, 0) to Γ. The least direct gap is 5.70 eV, at Γ. Here k is in the reciprocal axes of the conventional cell."]}, "run_times": {"this_calculation": ["VASP, optB88-vdW single point, 2 runs (20 atoms): 33 s (30 k-points, spin-polarised, light settings) and 72 s (120 k-points) on 32 vCPUs (AMD EPYC).", "The learned potential PET-OMat, finite-difference Hessian to precondition DFT's relaxation (20 atoms): 10 s on 4 vCPUs (AMD EPYC).", "VASP, optB88-vdW relaxation (20 atoms, 30 k-points, 3 steps): 83 s on 32 vCPUs (Intel Xeon).", "VASP, optB88-vdW single point with band energies (20 atoms, 48 k-points, bands at 115 k-points): 2.5 min on 32 vCPUs (Intel Xeon).", "Together these used 3.0 vCPU-hours."]}}